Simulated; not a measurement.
{"formula": "Cs6WP4", "space_group": "P6_3mc", "property": "spin–orbit splittings at the band edges", "method": {"name": "r²SCAN with spin–orbit coupling", "program": "dft", "known_error": "In our tests on 11 semiconductors with no atom heavier than tellurium, r²SCAN's split-off energies were typically 5% under the measured ones (in Carrier and Wei, arXiv:cond-mat/0403409), while its gaps are usually too narrow, and its spin splittings have had only one test against measurement (Sakano et al., arXiv:1205.3005)."}, "notes": ["The bands, and so the gap, were made self-consistent with spin–orbit coupling, with no atom moved."], "caution": "The crystal's structure or ground state is in some doubt; see the notes after the results.", "values": {"r²SCAN_gap_without_the_coupling_eV": 0.75, "r²SCAN_gap_with_the_coupling_eV": 0.75, "valence_top_at": "Γ", "conduction_bottom_at": "K", "valence_spin_splitting_meV": 0, "valence_spin_splitting_coefficient_α_eV_Å": "under 0.05", "conduction_spin_splitting_meV": 0}, "structure": {"cell": {"a": 10.654, "c": 8.671}, "sites": [["Cs", "6c", 0.1454, 0.8546, 0], ["Cs", "6c", 0.4623, 0.5377, 0.3095], ["W", "2b", "1/3", "2/3", 0.7097], ["P", "2b", "1/3", "2/3", 0.9756], ["P", "6c", 0.2139, 0.7861, 0.6261]], "relaxed_in": "r²SCAN+rVV10", "starting_structure": "a calculated one from the Alexandria database"}, "ground_state": {"method": "r²SCAN+rVV10", "program": "dft", "energy_above_hull_meV_per_atom": 0, "magnetic_order": "none"}, "notes_on_the_results": {"notes": ["Without the coupling, neither edge is a threefold level that lies clear of the other bands, so no split-off energy is given.", "Spins at the valence edge: the band's two branches lie within 1 meV of each other. Near Γ they have no splitting that is linear in k, or one with a coefficient under 0.05 eV Å.", "Spins at the conduction edge: the band's two branches lie within 1 meV of each other. The edge is a valley away from the k-points at which time reversal makes them meet, so it has no linear coefficient. Of such points the band comes nearest to the edge at M, 11 meV higher, near which its branches part by 2αk, with α of 0.06 eV Å along [0 1 0], under 0.05 along [2 1 0], and next to nothing at right angles to both.", "The remaining notes are on the crystal's structure and ground state.", "At its size, the gap in r²SCAN+rVV10 is typically 20 to 40% too narrow, by our tests, and can be under half the real one."]}, "run_times": {"this_property": ["r²SCAN single point, 2 runs (22 atoms): 54 s (3×3×3 k-mesh) and 71 s (80 k-points) on 4 vCPUs (Intel Xeon).", "r²SCAN single point with band energies, 3 runs (22 atoms, 36 k-points): from 10 s (bands at 14 k-points) to 18 s (bands at 40 k-points) on 16 vCPUs (AMD EPYC), summing to 43 s.", "r²SCAN+SOC single point with band energies (22 atoms, 3×3×3 k-mesh, with a search for the band edges over many further k-points): 59 s on 16 vCPUs (AMD EPYC).", "Together these used 36 vCPU-minutes."]}}